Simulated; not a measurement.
{"step": "N2O* → N2* + O*", "covered_by": "PF3*, 3 in the cell, or 2.9 a nm²", "face": "Ir(111)", "about": "Part of a network of reactions for the thermal atomic layer deposition of Ir on itself. The slab was cut from the crystal at rev-vdW-DF2's lattice (a = 3.859 Å), and is 11.1 Å thick, with its lowest 67% of atoms held. In rev-vdW-DF2's tests of this slab with Cl, CO and an adatom, a finer k-mesh than the energies' moved an energy of adsorption by up to 0.02 eV (1.0%), a wider cell (where the site was the same) by 0.05 eV (2.3%), and more held layers by 0.06 eV (2.9%), where the percentages are of those energies' mean size.", "method": "Plane-wave PAW DFT in our DFT code. rev-vdW-DF2 made the structures and vibrations, from starts that learned potentials proposed, and r²SCAN+rVV10, optB88-vdW and RPBE are single points on those structures. optB88-vdW is close kin to rev-vdW-DF2, so their agreement shows little. RPBE has no dispersion, so it binds large fragments too weakly, to the slab and to each other. A star marks what is adsorbed. Energies are electronic, with no zero-point energy unless they say so. PET-MAD ran with D3 dispersion. The slab is Ir96, with its lowest 64 atoms held, in a cell of 1.03 nm² by 27.5 Å, with a dipole correction. Its k-mesh is 2×2 shifted for structures and 3×3 shifted for energies, which are extrapolated from a Gaussian smearing of 0.2 eV. Each energy had a search for lower electronic states. rev-vdW-DF2's also tested for a magnet, and the other methods have spin only where it found one. In a bond or a structure the slab's atoms are marked (s) and the layer's (l), and z is from the slab's highest atom under the layer alone. Atoms count as bonded within 1.22 times the sum of their covalent radii plus 0.1 Å, and hollows of different stacking aren't told apart. Wavenumbers are with the slab held still, so by the reduced mass the stretch of a bond to one of its atoms is too low, by up to about half where that atom is much the lighter. The layer is held still too, so the stretch of a heavy atom's bond to one of its light atoms can be several times too low. The layer's copies are spectators, and whatever the equation names is added to them. Every structure has that same count, which stay whole on the slab but are arranged anew, and its energy is taken against the layer alone, as its own search arranged it, which needn't be the lowest way. What is added can squeeze the spectators into the rest of a small cell, which can cost more than on a wide face at this coverage. Only a metal atom that is added, bare or in a complex, may bond to spectators, and not if one of its ligands is their like. Any other bond to one counts as another species, and so as another step. Whether such a layer would form, or last at a process's temperature, isn't tested here. Each reactant and product is at its lowest found, in a cell of its own with the whole layer. But N2O* was sought by landing the free molecule, so a lower form may lie behind a barrier. A path may pass through such a form, and the values still count from the given one.", "the_layer_alone_in_rev-vdW-DF2": {"copies_by_their_bonds": {"P to 1 Ir": 3}}, "search": "The learned potential PET-MAD began 18 scans and 40 guesses with the bonds half made, tried tops in 64 further arrangements of the spectators, and refined the lowest. DFT tried 3 of its lowest paths, and a lower one may exist. Moves between sites, of the spectators too, are taken to be faster than the step.", "known_errors": ["Against 15 barriers of small molecules on Ru, Rh, Ir and NiAl, derived from measurements (three are those of functionals that match molecular beams, one of them RPBE), the mean absolute error was 0.41 eV (46% of the mean size) in rev-vdW-DF2, 0.50 (55%) in r²SCAN+rVV10, 0.35 (39%) in optB88-vdW and 0.16 (18%) in RPBE. On average rev-vdW-DF2 put the 7 from the gas 0.56 eV (77%) too low, the 5 splittings on the surface 0.29 eV (31%) too low and the 3 recombinations 0.28 eV (22%) too high. In rev-vdW-DF2, 29 differences between them of over 0.2 eV (0.87 on average) were 58% off, and 86% had the right sign. So rev-vdW-DF2 missed our pass mark (0.2 eV and 25%, with differences under 50% off and 85% right in sign). RPBE met it. Trends between faces are barely tested. No measured case had a halogen, a precursor or a large ligand, or was on Mo or a silicide.", "That check is of clean faces. Among spectators only two values were checked, water's binding among O on Ru and CO's barrier to burning among O on Rh (with 0.44 of a layer, against the measured 0.5), and the mean absolute error was 0.18 eV (20% of the mean size) in rev-vdW-DF2, 0.33 (37%) in r²SCAN+rVV10, 0.18 (21%) in optB88-vdW and 0.27 (30%) in RPBE. These are too few for a pass.", "A lower arrangement may exist. A fragment that is no step's reactant has seldom had such a start.", "Of 161 random states and tops on covered faces, a search twice as long from another seed found one lower by over 0.1 eV for 29 (18%), by 1.12 eV at most, and only a higher one for 25. It found one for 1 of the 2 that had none.", "In 14 random cases with no spin in the narrower cells, VASP's r²SCAN+rVV10 gave the saddles' heights over their two ends within 0.008 eV of this program's on average (1.0% of their mean size), and 0.04 eV at worst."], "outcome": "The top is a saddle that was converged on DFT's forces, with a negative curvature along its mode. DFT relaxations from its two sides gave the structures before and after it. Those could stop at 0.05 eV/Å, so either may be a shelf and no true minimum.", "top_above_the_reactants_eV": {"covered": {"rev-vdW-DF2": 0.1, "r²SCAN+rVV10": 0.09, "optB88-vdW": 0.09, "RPBE": 0.17, "range": "0.08 eV, 71% of their mean size (0.01 eV without RPBE)"}, "clean": {"rev-vdW-DF2": 0.03, "r²SCAN+rVV10": 0.05, "optB88-vdW": 0.02, "RPBE": 0.04}}, "top_above_the_free_molecule_eV": {"covered": {"rev-vdW-DF2": -0.53, "r²SCAN+rVV10": -0.73, "optB88-vdW": -0.62, "RPBE": 0.45, "range": "1.18 eV, 203% of their mean size (0.20 eV without RPBE)", "signs": "differ, but only by RPBE's"}, "clean": {"rev-vdW-DF2": -0.53, "r²SCAN+rVV10": -0.7, "optB88-vdW": -0.57, "RPBE": 0.29}}, "top_above_the_products_eV": {"covered": {"rev-vdW-DF2": 2.27, "r²SCAN+rVV10": 2.41, "optB88-vdW": 2.29, "RPBE": 2.36, "range": "0.14 eV, 6% of their mean size (0.14 eV without RPBE)"}, "clean": {"rev-vdW-DF2": 2.36, "r²SCAN+rVV10": 2.55, "optB88-vdW": 2.38, "RPBE": 2.38}}, "reaction_energy_eV": {"covered": {"rev-vdW-DF2": -2.17, "r²SCAN+rVV10": -2.33, "optB88-vdW": -2.2, "RPBE": -2.19, "range": "0.16 eV, 7% of their mean size (0.16 eV without RPBE)", "signs": "agree"}, "clean": {"rev-vdW-DF2": -2.32, "r²SCAN+rVV10": -2.5, "optB88-vdW": -2.36, "RPBE": -2.34}}, "rise_of_the_top_from_the_clean_face_eV": {"rev-vdW-DF2": -0.01, "r²SCAN+rVV10": -0.03, "optB88-vdW": -0.04, "RPBE": 0.15, "range": "0.19 eV, of values near zero (0.03 eV without RPBE)", "signs": "differ, but only by RPBE's"}, "entrance": "PET-MAD pressed the molecule through the layer onto the slab and lifted it off in several ways, and DFT relaxed only the highest point of the lowest one or two, with the height of its centre held and springs that keep its bonds from stretching far, which can raise it. A point whose layer then moved by over 0.8 Å is passed over, so the easiest way in may be lower. It lay 4.8 Å from the slab, and at -0.11 eV against the free molecule in rev-vdW-DF2. So no clear barrier over the gas was seen, but the potential may hide one further in.", "rates": {"about": "By transition-state theory, at kT/h over the highest in free energy of the top and the two sides, with no tunnelling, diffusion or count of equivalent paths. Where two fragments meet, a constant is per site, and is to be multiplied by both coverages. The adsorbate's atoms vibrate harmonically on a rigid slab, with imaginary modes and those under 50 cm⁻¹ raised to that, which understates the entropy of what is loosely bound. They leave out the layer's own vibrations and the entropy of its arrangements.", "°C": [200, 300, 400], "forward": {"rev-vdW-DF2_zero_point_change_to_the_top_eV": -0.03, "rev-vdW-DF2_prefactor_over_the_top_at_300_°C_per_s": "6.7e+12", "log10_rate_constant_per_s": {"rev-vdW-DF2": [12.0, 12.2, 12.3], "r²SCAN+rVV10": [12.2, 12.3, 12.4], "optB88-vdW": [12.1, 12.3, 12.4], "RPBE": [11.3, 11.6, 11.8], "range": [0.9, 0.7, 0.6], "range_without_RPBE": [0.2, 0.1, 0.1]}}, "backward": {"rev-vdW-DF2_zero_point_change_to_the_top_eV": -0.04, "rev-vdW-DF2_prefactor_over_the_top_at_300_°C_per_s": "3.6e+12", "log10_rate_constant_per_s": {"rev-vdW-DF2": [-11.1, -7.0, -4.1], "r²SCAN+rVV10": [-12.7, -8.3, -5.2], "optB88-vdW": [-11.4, -7.2, -4.2], "RPBE": [-12.2, -7.9, -4.8], "range": [1.6, 1.3, 1.1], "range_without_RPBE": [1.6, 1.3, 1.1]}}, "from_the_gas": {"about": "Of an ideal gas that is trapped at every collision, and then either leaves or takes this step, on 15 sites a nm². It assumes a free way to where the path begins, which may be a ready hole in the layer, so the real chance may be orders of magnitude lower.", "collisions_per_site_and_s_at_10_Pa": [12000.0, 11000.0, 10000.0], "log10_chance_per_collision_if_the_way_in_is_free": {"rev-vdW-DF2": [0.0, 0.0, -0.1], "r²SCAN+rVV10": [0.0, 0.0, 0.0], "optB88-vdW": [0.0, 0.0, 0.0], "RPBE": [-8.1, -7.2, -6.6], "range": [8.1, 7.2, 6.6], "range_without_RPBE": [0.0, 0.0, 0.1]}}}, "in_rev-vdW-DF2": {"apart": {"N2O*": "N to 1 Ir; O to 1 Ir", "N2*": "N to 1 Ir", "O*": "O to 3 Ir"}, "along_the_path": {"before": {"eV_against_the_top_on_the_structures_mesh": -0.03, "parting_N2–O3_Å": 1.37, "bonded": "N to 1 Ir; O to 1 Ir"}, "top": {"eV_against_the_top_on_the_structures_mesh": 0.0, "parting_N2–O3_Å": 1.51, "bonded": "N to 1 Ir; O to 1 Ir"}, "after": {"eV_against_the_top_on_the_structures_mesh": -1.29, "parting_N2–O3_Å": 3.21, "bonded": "N to 1 Ir; O to 1 Ir"}}, "at_the_top": {"bonds_to_the_slab_Å": {"N1–Ir(s)": [1.98], "O3–Ir(s)": [1.98]}, "own_bonds_Å": {"N1–N2": 1.19, "N2–O3": 1.51}, "bader_charge_e": -0.73, "bader_charges_e": {"N1": -0.29, "N2": 0.12, "O3": -0.57}, "work_function_eV": {"the_layer_alone": 5.55, "with_it": 5.79}, "wavenumbers_cm-1": "433i 114 153 183 381 386 467 637 1630", "to_the_nearest_spectators_Å": ["O3–P(l) 3.05", "O3–F(l) 3.59", "N2–F(l) 3.68"], "structure_Å": "N1 0.00 0.00 1.82; N2 -0.45 -0.87 2.50; O3 -1.06 -2.06 1.81; Ir(s) 0.14 0.30 -0.13; Ir(s) -1.22 -2.07 -0.16; P(l) -4.09 -2.03 2.15; F(l) -0.97 -5.48 2.92; F(l) 2.33 -3.23 2.94"}}, "notes": ["In RPBE the reactant lies above the free molecule at this structure, so barriers and rates from that state mean little there."], "run_times": ["a search for a fragment's layers with the learned potential PET-MAD (128 atoms): 2,328 s on 16 vCPUs (AMD EPYC).", "anneals by molecular dynamics, and relaxations with a learned potential, and not DFT (108 atoms): 124 s on one shared H100.", "relaxations with a learned potential, and not DFT (108 atoms): 2 s on one shared H100.", "rev-vdW-DF2 relaxation of a slab in our DFT code, 5 runs (108 atoms): 72 to 269 s each on 16 vCPUs (AMD EPYC).", "rev-vdW-DF2 single point on a slab in our DFT code, with a search for lower electronic states, 3 runs (108 to 111 atoms): 36 to 772 s each on 16 vCPUs (AMD EPYC, Intel Xeon).", "a search for a fragment's poses with the learned potential PET-MAD (99 atoms): 608 s on 16 vCPUs (AMD EPYC).", "a search for a step's saddles with the learned potential PET-MAD, 2 runs (99 to 111 atoms): 1,178 to 1,572 s each on 16 vCPUs (AMD EPYC, Intel Xeon).", "a search for a fragment's poses among spectators with the learned potential PET-MAD (111 atoms): 887 s on 16 vCPUs (AMD EPYC).", "rev-vdW-DF2 search for a saddle and its ends in our DFT code, with the learned potential PET-MAD choosing the steps (111 atoms): 1,592 s on 16 vCPUs (Intel Xeon).", "r²SCAN+rVV10 single point on a slab in our DFT code, with a search for lower electronic states, 2 runs (108 to 111 atoms): 253 to 344 s each on 16 vCPUs (AMD EPYC, Intel Xeon).", "optB88-vdW single point on a slab in our DFT code, with a search for lower electronic states, 2 runs (108 to 111 atoms): 64 to 233 s each on 16 vCPUs (AMD EPYC, Intel Xeon).", "RPBE single point on a slab in our DFT code, with a search for lower electronic states, 2 runs (108 to 111 atoms): 71 to 102 s each on 16 vCPUs (AMD EPYC, Intel Xeon).", "rev-vdW-DF2 force constants of an adsorbate by finite differences in our DFT code (111 atoms): 691 s on 16 vCPUs (Intel Xeon)."]}